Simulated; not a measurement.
{"material": "HfRu on Ga₂AsP(001)", "family": "metallic compounds on III–V and II–VI semiconductors", "design": {"semiconductor": "Ga2AsP", "face": "(001)", "contact": "HfRu"}, "name": "HfRu on Ga₂AsP(001)", "semiconductor": "Ga2AsP", "semiconductor_face": "(001)", "contact": "HfRu", "contact_structure": "relaxed from COD 1538250", "contact_space_group": "Pm-3m", "spin": "none, so any magnetic order is left out", "terminating_element": null, "segregated_element": null, "method": "Periodic cells of alternating semiconductor and contact, each with two interfaces and its own orientation of the contact, which takes the strain. The learned potential PET-MAD chose each cell's endings and arrangement. Our DFT code then relaxed all but the semiconductor's middle in r²SCAN (PAW, 480 eV). A barrier joins r²SCAN's Fermi level to the bulk's HSE06 band edges through the electrostatic potential in that middle, with spin–orbit coupling in the valence edge. It and the interface energy are means of the cell's two interfaces. The interface energy is against the bulk semiconductor and the strained contact, whose strain energy is the learned potential's, at the chemical potentials given, which are in the middle of any range that is left free, and against the pure element for any added atoms. That with no reservoir has each cell at the potentials that favour it least, of those that the two crystals allow with the difference between the two mixed elements held as given. A relaxation has settled once its forces are under 0.12 eV/Å and the next step promises under 0.03 eV, or once they are under 0.35 eV/Å and two steps have gained under 0.03 eV.", "check_against_measurements": {"summary": "This method failed its comparison with measurements on such contacts. Against 47 published barriers of cleanly laid contacts on III–V crystals, nearly all pure metals and two on an antimony-covered face, it was 0.30 eV off (root mean square), and 0.19 eV too low on average. The difference between two contacts on one crystal was 0.22 eV off, which is worse than the 0.17 eV of predicting none, though the difference between two semiconductors under one metal did beat that. These compounds, the ordered alloys and interface energies are unchecked. So these values are this method's, and aren't known to be a real contact's.", "properties": {}}, "notes": ["arsenic's chemical potential is against its layers as r²SCAN relaxed them, which lie much further apart than in grey arsenic", "every interface is clean and at 0 K; the search lets the outer 3 to 4 Å of each crystal mix, which for a reactive metal can take up most or all of the contact, as that may be only 11 Å thick", "the search is short and can miss the lowest arrangement, and the barriers have no image lowering or band bending", "the k-mesh is shifted to leave out the zone's centre, so states at a band's very edge aren't sampled; a negative barrier means that the Fermi level lies in the band, and its size is rough", "VASP supplied the band edges' small steps from the k-mesh to the true extrema, and the spin–orbit shift", "the two mixed elements' chemical potentials differ as the energies of formation of GaAs and GaP do, or as nearly as the contact allows", "Ga₂AsP is an ordered crystal, which stands for the alloy with equal parts"], "caution": "Some of these results are doubtful; see the notes after them.", "electron_barrier_eV": 0.91, "hole_barrier_eV": 0.9, "hse06_band_gap_eV": 1.81, "interface_energy_J_per_m2": 1.19, "interface_energy_with_no_reservoir_J_per_m2": 1.58, "values_are": "means over the cells", "cells_without_a_result": 0, "barrier_standard_error_eV": 0.08, "barrier_standard_error_is": "from the 0.14 eV by which such a contact's cells usually scatter", "chemical_potentials_against_the_elements_eV": {"Ga": -0.44, "As": -0.44, "P": -0.59, "Hf": -0.86, "Ru": -0.86}, "cells": [{"contact_face": "(111)", "contact_strains_percent": [3.2, -0.7], "area_angstrom2": 92.7, "formula": "As30Ga54Hf35P30Ru35", "electron_barrier_eV": 0.92, "hole_barrier_eV": 0.89, "interface_energy_J_per_m2": 1.06, "rough_electron_barriers_at_the_semiconductors_upper_and_lower_faces_from_the_field_in_its_middle_eV": [0.8, 1.04], "k_mesh": [4, 2, 1], "largest_force_eV_per_angstrom": 0.041, "relaxation_settled": true, "thickest_mixed_layer_angstrom": 0.7, "contact_atoms": 70, "contact_atoms_over_3.6_angstrom_from_the_semiconductors": 41, "structure_from_the_learned_potential": {"lattice_angstrom": [[0.0, 7.861, 0.0], [-11.791, -3.931, 0.0], [4.529, -0.592, 39.299]], "species": ["Hf", "Hf", "Hf", "Hf", "Hf", "Ru", "Ru", "Ru", "Ru", "Ru", "Hf", "Hf", "Hf", "Hf", "Hf", "Ru", "Ru", "Ru", "Ru", "P", "P", "P", "P", "P", "Ga", "Ga", "Ga", "Ga", "Ga", "Ga", "As", "As", "As", "As", "As", "As", "Ga", "Ga", "Ga", "Ga", "Ga", "Ga", "P", "P", "P", "P", "P", "P", "Ga", "Ga", "Ga", "Ga", "Ga", "Ga", "As", "As", "As", "As", "As", "As", "Ga", "Ga", "Ga", "Ga", "Ga", "Ga", "P", "P", "P", "P", "P", "P", "Ga", "Ga", "Ga", "Ga", "Ga", "Ga", "As", "As", "As", "As", "As", "As", "Ga", "Ga", "Ga", "Ga", "Ga", "Ga", "P", "P", "P", "P", "P", "P", "Ga", "Ga", "Ga", "Ga", "Ga", "Ga", "As", "As", "As", "As", "As", "As", "Ga", "Ga", "Ga", "Ga", "Ga", "Ga", "P", "P", "P", "P", "P", "P", "Ga", "Ga", "Ga", "Ga", "Ga", "Ga", "As", "As", "As", "Hf", "As", "P", "Ru", "As", "As", "Hf", "Hf", "Hf", "Hf", "Ru", "Ru", "Ru", "Ru", "Ru", "Hf", "Hf", "Hf", "Hf", "Hf", "Ru", "Ru", "Ru", "Ru", "Ru", "Hf", "Hf", "Hf", "Hf", "Hf", "Ru", "Ru", "Ru", "Ru", "Ru", "Hf", "Hf", "Hf", "Hf", "Hf", "Ru", "Ru", "Ru", "Ru", "Ru", "Hf", "Hf", "Hf", "Hf", "Hf", "Ru", "Ru", "Ru", "Ru", "Ru"], "cartesian_positions_angstrom": [[-5.893, 3.09, -16.106], [-8.253, -0.847, -16.069], [-3.537, -0.847, -16.068], [-1.197, 3.109, -16.017], [-10.59, 3.108, -16.017], [-8.234, 4.42, -15.179], [-3.556, 4.419, -15.18], [-5.896, 0.383, -15.14], [-10.577, 0.473, -15.054], [-1.214, 0.472, -15.055], [-3.798, 1.876, -14.068], [-7.991, 1.882, -14.066], [-5.895, 5.435, -13.99], [-10.715, -2.082, -13.99], [-1.075, 5.777, -13.986], [-8.227, -0.869, -13.477], [-3.562, -0.869, -13.477], [-1.447, 3.05, -13.421], [-10.347, 3.052, -13.419], [-8.547, 4.567, -12.874], [-3.243, 4.565, -12.873], [-5.896, 0.028, -12.79], [-1.715, 0.688, -12.75], [-10.074, 0.695, -12.748], [-0.11, 3.788, -11.361], [-11.683, 3.79, -11.356], [-7.793, -0.022, -11.127], [-4.013, -0.026, -11.125], [-4.629, 4.048, -11.052], [-7.166, 4.053, -11.05], [-0.095, 5.788, -9.842], [-11.695, -2.071, -9.838], [-7.834, 2.018, -9.81], [-3.955, 2.016, -9.811], [-3.988, 5.918, -9.617], [-7.802, -1.941, -9.616], [-9.885, 1.956, -8.401], [-1.907, 1.956, -8.401], [-5.894, 1.951, -8.306], [-1.944, 5.874, -8.287], [-9.846, -1.988, -8.286], [-5.895, -1.898, -8.156], [-9.826, 0.008, -6.986], [-9.832, 3.893, -6.978], [-5.896, 0.057, -6.893], [-5.896, 3.924, -6.944], [-1.965, 0.008, -6.986], [-1.96, 3.893, -6.978], [-7.861, 0.0, -5.61], [-7.861, 3.931, -5.61], [-3.93, 0.0, -5.61], [-3.93, 3.931, -5.61], [0.0, 0.0, -5.61], [0.0, 3.931, -5.61], [-7.861, 1.965, -4.171], [-7.861, -1.965, -4.171], [-3.93, 1.965, -4.171], [-3.93, 5.896, -4.171], [-11.791, -1.965, -4.171], [-11.791, 1.965, -4.171], [-9.826, 1.965, -2.731], [-9.826, -1.965, -2.731], [-5.896, 1.965, -2.731], [-5.896, 5.896, -2.731], [-1.965, 1.965, -2.731], [-1.965, 5.896, -2.731], [-9.826, 0.0, -1.39], [-9.826, 3.931, -1.39], [-5.896, 0.0, -1.39], [-5.896, 3.931, -1.39], [-1.965, 0.0, -1.39], [-1.965, 3.931, -1.39], [-7.861, 0.0, -0.048], [-7.861, 3.931, -0.048], [-3.93, 0.0, -0.048], [-3.93, 3.931, -0.048], [0.0, 0.0, -0.048], [0.0, 3.931, -0.048], [-7.861, 1.965, 1.39], [-7.861, -1.965, 1.39], [-3.93, 1.965, 1.39], [-3.93, 5.896, 1.39], [-11.791, -1.965, 1.39], [-11.791, 1.965, 1.39], [-9.826, 1.965, 2.83], [-9.826, -1.965, 2.83], [-5.896, 1.965, 2.83], [-5.896, 5.896, 2.83], [-1.965, 1.965, 2.83], [-1.965, 5.896, 2.83], [-9.826, 0.0, 4.172], [-9.826, 3.931, 4.172], [-5.896, 0.0, 4.172], [-5.896, 3.931, 4.172], [-1.965, 0.0, 4.172], [-1.965, 3.931, 4.172], [-7.861, 0.0, 5.513], [-7.861, 3.931, 5.513], [-3.93, 0.0, 5.513], [-3.93, 3.931, 5.513], [0.0, 0.0, 5.513], [0.0, 3.931, 5.513], [-7.851, 1.965, 6.972], [-7.805, -1.977, 6.965], [-3.924, 1.959, 6.993], [-3.982, 5.883, 6.978], [-11.755, -1.956, 6.927], [-11.849, 1.976, 6.918], [-9.89, 2.081, 8.303], [-9.775, -1.947, 8.34], [-2.016, 5.891, 8.369], [-1.897, 2.033, 8.365], [-5.896, 1.936, 8.458], [-5.899, 5.789, 8.492], [-9.876, 0.082, 9.536], [-1.909, 0.024, 9.63], [-9.801, 4.002, 9.744], [-2.008, 3.983, 9.806], [-5.913, 3.82, 9.938], [-5.901, -0.14, 9.929], [-7.99, 0.654, 10.869], [-3.814, 0.598, 10.907], [-11.751, 0.057, 10.973], [-0.017, 0.06, 11.054], [-7.962, 3.257, 11.13], [-3.904, 3.246, 11.152], [-8.805, -1.182, 12.389], [-10.918, 2.177, 12.528], [-0.895, 1.988, 12.534], [-5.95, -1.382, 12.661], [-2.988, -0.983, 12.671], [-5.998, 1.052, 13.243], [-10.916, -0.262, 13.338], [-7.492, 4.28, 13.482], [-4.552, 4.26, 13.484], [-8.522, 1.373, 13.632], [-3.507, 1.5, 13.66], [-10.623, -3.032, 13.916], [-1.448, 4.959, 13.931], [-8.437, -1.511, 14.86], [-3.827, 6.298, 14.938], [-6.04, 2.633, 14.943], [-1.249, 2.405, 15.005], [-10.899, 2.316, 15.003], [-6.078, -0.197, 15.63], [-1.398, -0.214, 15.735], [-10.753, -0.243, 15.901], [-8.437, 3.706, 15.909], [-3.68, 3.732, 15.928], [-3.718, 1.119, 16.663], [-8.409, 1.122, 16.687], [-10.76, -2.874, 16.726], [-1.393, 5.042, 16.74], [-6.089, 5.084, 16.802], [-6.07, 2.432, 17.641], [-3.772, 6.395, 17.64], [-10.819, 2.417, 17.705], [-8.366, -1.478, 17.656], [-1.341, 2.397, 17.691], [-3.719, 3.746, 18.624], [-1.373, -0.185, 18.56], [-8.428, 3.744, 18.63], [-6.074, -0.147, 18.587], [-10.778, -0.193, 18.627], [-8.412, 1.15, 19.531], [-6.083, 5.087, 19.52], [-1.382, 5.065, 19.523], [-10.769, -2.796, 19.532], [-3.73, 1.14, 19.517], [-6.071, 2.471, 20.477], [-3.729, 6.405, 20.453], [-10.794, 2.469, 20.465], [-8.43, -1.461, 20.466], [-1.36, 2.447, 20.468], [-10.786, -0.142, 21.36], [-8.422, 3.791, 21.404], [-3.736, 3.787, 21.364], [-1.365, -0.168, 21.367], [-6.082, -0.136, 21.395], [-8.408, 1.189, 22.375], [-6.108, 5.122, 22.386], [-1.366, 5.078, 22.337], [-10.82, -2.748, 22.371], [-3.694, 1.183, 22.372]]}, "structure_relaxed_in_r2scan": {"lattice_angstrom": [[0.0, 7.861, 0.0], [-11.791, -3.931, 0.0], [4.542, -0.634, 39.279]], "species": ["Hf", "Hf", "Hf", "Hf", "Hf", "Ru", "Ru", "Ru", "Ru", "Ru", "Hf", "Hf", "Hf", "Hf", "Hf", "Ru", "Ru", "Ru", "Ru", "P", "P", "P", "P", "P", "Ga", "Ga", "Ga", "Ga", "Ga", "Ga", "As", "As", "As", "As", "As", "As", "Ga", "Ga", "Ga", "Ga", "Ga", "Ga", "P", "P", "P", "P", "P", "P", "Ga", "Ga", "Ga", "Ga", "Ga", "Ga", "As", "As", "As", "As", "As", "As", "Ga", "Ga", "Ga", "Ga", "Ga", "Ga", "P", "P", "P", "P", "P", "P", "Ga", "Ga", "Ga", "Ga", "Ga", "Ga", "As", "As", "As", "As", "As", "As", "Ga", "Ga", "Ga", "Ga", "Ga", "Ga", "P", "P", "P", "P", "P", "P", "Ga", "Ga", "Ga", "Ga", "Ga", "Ga", "As", "As", "As", "As", "As", "As", "Ga", "Ga", "Ga", "Ga", "Ga", "Ga", "P", "P", "P", "P", "P", "P", "Ga", "Ga", "Ga", "Ga", "Ga", "Ga", "As", "As", "As", "Hf", "As", "P", "Ru", "As", "As", "Hf", "Hf", "Hf", "Hf", "Ru", "Ru", "Ru", "Ru", "Ru", "Hf", "Hf", "Hf", "Hf", "Hf", "Ru", "Ru", "Ru", "Ru", "Ru", "Hf", "Hf", "Hf", "Hf", "Hf", "Ru", "Ru", "Ru", "Ru", "Ru", "Hf", "Hf", "Hf", "Hf", "Hf", "Ru", "Ru", "Ru", "Ru", "Ru", "Hf", "Hf", "Hf", "Hf", "Hf", "Ru", "Ru", "Ru", "Ru", "Ru"], "cartesian_positions_angstrom": [[-5.896, 3.094, -16.115], [-8.258, -0.822, -16.077], [-3.533, -0.823, -16.076], [-1.189, 3.138, -16.025], [-10.596, 3.136, -16.024], [-8.213, 4.425, -15.178], [-3.576, 4.426, -15.18], [-5.895, 0.434, -15.132], [-10.59, 0.504, -15.053], [-1.204, 0.499, -15.054], [-3.772, 1.896, -14.112], [-8.02, 1.898, -14.111], [-5.894, 5.432, -14.057], [-10.721, -2.058, -13.996], [-1.068, 5.802, -13.994], [-8.216, -0.874, -13.454], [-3.569, -0.871, -13.452], [-1.433, 3.071, -13.425], [-10.36, 3.077, -13.422], [-8.564, 4.611, -12.871], [-3.226, 4.611, -12.872], [-5.896, -0.025, -12.821], [-1.764, 0.72, -12.727], [-10.021, 0.718, -12.726], [-0.062, 3.776, -11.372], [-11.727, 3.776, -11.367], [-7.764, -0.038, -11.102], [-4.03, -0.038, -11.101], [-4.63, 4.057, -11.052], [-7.162, 4.059, -11.05], [-0.111, 5.775, -9.842], [-11.68, -2.084, -9.841], [-7.854, 2.022, -9.811], [-3.937, 2.022, -9.811], [-3.991, 5.914, -9.598], [-7.801, -1.945, -9.596], [-9.902, 1.947, -8.394], [-1.89, 1.948, -8.395], [-5.896, 1.948, -8.318], [-1.947, 5.867, -8.272], [-9.844, -1.994, -8.271], [-5.896, -1.9, -8.134], [-9.825, 0.005, -6.977], [-9.831, 3.886, -6.967], [-5.895, 0.064, -6.888], [-5.895, 3.915, -6.938], [-1.966, 0.005, -6.978], [-1.961, 3.887, -6.968], [-7.861, 0.0, -5.61], [-7.861, 3.931, -5.61], [-3.93, 0.0, -5.61], [-3.93, 3.931, -5.61], [0.0, 0.0, -5.61], [0.0, 3.931, -5.61], [-7.861, 1.965, -4.171], [-7.861, -1.965, -4.171], [-3.93, 1.965, -4.171], [-3.93, 5.896, -4.171], [-11.791, -1.965, -4.171], [-11.791, 1.965, -4.171], [-9.826, 1.965, -2.731], [-9.826, -1.965, -2.731], [-5.896, 1.965, -2.731], [-5.896, 5.896, -2.731], [-1.965, 1.965, -2.731], [-1.965, 5.896, -2.731], [-9.826, 0.0, -1.39], [-9.826, 3.931, -1.39], [-5.896, 0.0, -1.39], [-5.896, 3.931, -1.39], [-1.965, 0.0, -1.39], [-1.965, 3.931, -1.39], [-7.861, 0.0, -0.048], [-7.861, 3.931, -0.048], [-3.93, 0.0, -0.048], [-3.93, 3.931, -0.048], [0.0, 0.0, -0.048], [0.0, 3.931, -0.048], [-7.861, 1.965, 1.39], [-7.861, -1.965, 1.39], [-3.93, 1.965, 1.39], [-3.93, 5.896, 1.39], [-11.791, -1.965, 1.39], [-11.791, 1.965, 1.39], [-9.826, 1.965, 2.83], [-9.826, -1.965, 2.83], [-5.896, 1.965, 2.83], [-5.896, 5.896, 2.83], [-1.965, 1.965, 2.83], [-1.965, 5.896, 2.83], [-9.826, 0.0, 4.172], [-9.826, 3.931, 4.172], [-5.896, 0.0, 4.172], [-5.896, 3.931, 4.172], [-1.965, 0.0, 4.172], [-1.965, 3.931, 4.172], [-7.861, 0.0, 5.513], [-7.861, 3.931, 5.513], [-3.93, 0.0, 5.513], [-3.93, 3.931, 5.513], [0.0, 0.0, 5.513], [0.0, 3.931, 5.513], [-7.865, 1.971, 6.958], [-7.805, -1.974, 6.965], [-3.906, 1.966, 6.975], [-3.984, 5.887, 6.976], [-11.74, -1.958, 6.926], [-11.862, 1.975, 6.92], [-9.902, 2.08, 8.309], [-9.769, -1.942, 8.359], [-2.026, 5.884, 8.39], [-1.883, 2.021, 8.367], [-5.89, 1.941, 8.406], [-5.899, 5.808, 8.508], [-9.87, 0.086, 9.549], [-1.926, 0.021, 9.643], [-9.818, 3.998, 9.754], [-1.997, 3.962, 9.807], [-5.911, 3.816, 9.886], [-5.909, -0.058, 9.863], [-7.953, 0.683, 10.882], [-3.848, 0.616, 10.926], [-11.74, 0.042, 10.987], [-0.033, 0.039, 11.06], [-7.956, 3.249, 11.112], [-3.91, 3.217, 11.125], [-8.806, -1.136, 12.425], [-10.926, 2.144, 12.527], [-0.918, 1.954, 12.573], [-5.923, -1.384, 12.81], [-3.035, -0.989, 12.677], [-6.007, 1.08, 13.254], [-10.947, -0.312, 13.358], [-7.535, 4.245, 13.46], [-4.485, 4.228, 13.454], [-8.537, 1.353, 13.663], [-3.493, 1.475, 13.726], [-10.61, -3.068, 13.935], [-1.448, 4.966, 13.927], [-8.452, -1.52, 14.887], [-3.856, 6.295, 14.992], [-6.022, 2.674, 14.987], [-1.26, 2.399, 15.023], [-10.908, 2.322, 15.023], [-6.074, -0.16, 15.659], [-1.397, -0.233, 15.761], [-10.745, -0.255, 15.921], [-8.437, 3.688, 15.927], [-3.657, 3.724, 15.942], [-3.709, 1.117, 16.725], [-8.422, 1.104, 16.737], [-10.765, -2.875, 16.759], [-1.369, 5.024, 16.761], [-6.082, 5.088, 16.839], [-6.063, 2.425, 17.652], [-3.754, 6.387, 17.654], [-10.812, 2.412, 17.714], [-8.367, -1.494, 17.674], [-1.339, 2.394, 17.706], [-3.705, 3.747, 18.643], [-1.362, -0.201, 18.586], [-8.432, 3.737, 18.651], [-6.07, -0.15, 18.619], [-10.777, -0.202, 18.641], [-8.405, 1.142, 19.534], [-6.072, 5.075, 19.514], [-1.373, 5.056, 19.521], [-10.762, -2.806, 19.533], [-3.728, 1.129, 19.524], [-6.063, 2.466, 20.482], [-3.714, 6.391, 20.469], [-10.781, 2.454, 20.474], [-8.428, -1.472, 20.475], [-1.352, 2.44, 20.458], [-10.778, -0.158, 21.347], [-8.405, 3.783, 21.404], [-3.728, 3.774, 21.351], [-1.353, -0.182, 21.349], [-6.078, -0.148, 21.392], [-8.408, 1.173, 22.369], [-6.09, 5.108, 22.378], [-1.355, 5.068, 22.329], [-10.804, -2.773, 22.348], [-3.69, 1.158, 22.347]]}}, {"contact_face": "(110)", "contact_strains_percent": [5.4, -0.7], "area_angstrom2": 92.7, "formula": "As31Ga54Hf36P31Ru34", "electron_barrier_eV": 0.94, "hole_barrier_eV": 0.87, "interface_energy_J_per_m2": 1.2, "rough_electron_barriers_at_the_semiconductors_upper_and_lower_faces_from_the_field_in_its_middle_eV": [0.76, 1.12], "k_mesh": [6, 2, 1], "largest_force_eV_per_angstrom": 0.092, "relaxation_settled": true, "thickest_mixed_layer_angstrom": 0.6, "contact_atoms": 70, "contact_atoms_over_3.6_angstrom_from_the_semiconductors": 43, "structure_from_the_learned_potential": {"lattice_angstrom": [[3.93, 3.931, 0.0], [-11.791, 11.792, 0.0], [-0.445, -2.817, 40.148]], "species": ["Hf", "Hf", "Ru", "Hf", "Ru", "Ru", "Hf", "Hf", "Ru", "Ru", "Hf", "Ru", "As", "Ru", "Hf", "Ru", "Hf", "Ru", "Ru", "Hf", "Hf", "Hf", "Hf", "P", "P", "P", "P", "P", "P", "Ga", "Ga", "Ga", "Ga", "Ga", "Ga", "As", "As", "As", "As", "As", "As", "Ga", "Ga", "Ga", "Ga", "Ga", "Ga", "P", "P", "P", "P", "P", "P", "Ga", "Ga", "Ga", "Ga", "Ga", "Ga", "As", "As", "As", "As", "As", "As", "Ga", "Ga", "Ga", "Ga", "Ga", "Ga", "P", "P", "P", "P", "P", "P", "Ga", "Ga", "Ga", "Ga", "Ga", "Ga", "As", "As", "As", "As", "As", "As", "Ga", "Ga", "Ga", "Ga", "Ga", "Ga", "P", "P", "P", "P", "P", "P", "Ga", "Ga", "Ga", "Ga", "Ga", "Ga", "As", "As", "As", "As", "As", "As", "Ga", "Ga", "Ga", "Ga", "Ga", "Ga", "P", "P", "P", "P", "P", "P", "Ga", "Ga", "Ga", "Ga", "Ga", "Ga", "As", "As", "As", "As", "As", "As", "P", "Hf", "Hf", "Ru", "Hf", "Ru", "Hf", "Hf", "Hf", "Ru", "Ru", "Ru", "Ru", "Ru", "Hf", "Ru", "Ru", "Ru", "Ru", "Ru", "Hf", "Hf", "Hf", "Hf", "Hf", "Ru", "Ru", "Ru", "Ru", "Ru", "Ru", "Hf", "Hf", "Hf", "Hf", "Hf", "Hf", "Ru", "Ru", "Ru", "Ru", "Ru", "Ru", "Hf", "Hf", "Hf", "Hf", "Hf", "Hf"], "cartesian_positions_angstrom": [[-5.77, 12.397, -16.683], [-9.069, 13.071, -16.609], [-10.938, 11.115, -16.662], [-3.138, 7.121, -16.45], [-7.748, 10.406, -16.598], [1.515, 3.843, -16.567], [0.186, 6.433, -16.446], [-0.48, 1.867, -16.494], [-4.462, 9.731, -16.51], [-1.806, 4.438, -16.484], [-6.514, 7.845, -16.332], [-5.102, 5.175, -16.414], [-7.536, 12.091, -14.611], [-1.506, 6.67, -14.394], [-8.271, 15.151, -14.372], [1.264, 1.689, -14.392], [-0.134, 4.12, -14.268], [-4.662, 7.54, -14.22], [1.87, 5.962, -14.24], [-2.638, 9.401, -14.144], [-5.639, 10.232, -14.158], [-3.445, 4.854, -14.107], [-9.094, 9.791, -14.008], [-7.017, 8.008, -13.402], [-10.103, 11.812, -12.674], [1.853, 4.084, -12.577], [-1.527, 7.897, -12.427], [-1.899, 3.586, -12.418], [-5.996, 11.943, -12.244], [-3.878, 7.791, -11.742], [-8.073, 11.818, -11.164], [3.842, 3.904, -11.135], [0.019, 3.904, -11.071], [-4.022, 11.781, -11.072], [-3.718, 3.925, -10.926], [-3.894, 9.669, -9.92], [-3.867, 6.051, -9.835], [-7.855, 9.853, -9.724], [-7.958, 13.748, -9.697], [-0.005, 1.927, -9.687], [0.009, 5.852, -9.629], [-5.884, 5.902, -8.418], [-5.817, 9.822, -8.365], [-5.906, 13.719, -8.314], [-2.003, 5.96, -8.275], [-1.956, 1.957, -8.235], [1.937, 1.945, -8.228], [-5.888, 11.765, -6.969], [-9.836, 11.755, -6.946], [-1.953, 7.914, -6.962], [-5.896, 7.852, -7.003], [1.963, 3.919, -6.921], [-1.974, 3.955, -6.956], [-7.861, 7.862, -5.61], [-7.861, 11.792, -5.61], [-3.93, 3.931, -5.61], [-3.93, 7.862, -5.61], [0.0, 0.0, -5.61], [0.0, 3.931, -5.61], [-7.861, 9.827, -4.171], [-7.861, 13.758, -4.171], [-3.93, 5.896, -4.171], [-3.93, 9.827, -4.171], [0.0, 1.965, -4.171], [0.0, 5.896, -4.171], [-5.896, 13.758, -2.731], [-9.826, 13.758, -2.731], [-1.965, 9.827, -2.731], [-5.896, 9.827, -2.731], [1.965, 5.896, -2.731], [-1.965, 5.896, -2.731], [-5.896, 11.792, -1.39], [-9.826, 11.792, -1.39], [-1.965, 7.862, -1.39], [-5.896, 7.862, -1.39], [1.965, 3.931, -1.39], [-1.965, 3.931, -1.39], [-7.861, 7.862, -0.048], [-7.861, 11.792, -0.048], [-3.93, 3.931, -0.048], [-3.93, 7.862, -0.048], [0.0, 0.0, -0.048], [0.0, 3.931, -0.048], [-7.861, 9.827, 1.39], [-7.861, 13.758, 1.39], [-3.93, 5.896, 1.39], [-3.93, 9.827, 1.39], [0.0, 1.965, 1.39], [0.0, 5.896, 1.39], [-5.896, 13.758, 2.83], [-9.826, 13.758, 2.83], [-1.965, 9.827, 2.83], [-5.896, 9.827, 2.83], [1.965, 5.896, 2.83], [-1.965, 5.896, 2.83], [-5.896, 11.792, 4.172], [-9.826, 11.792, 4.172], [-1.965, 7.862, 4.172], [-5.896, 7.862, 4.172], [1.965, 3.931, 4.172], [-1.965, 3.931, 4.172], [-7.861, 7.862, 5.513], [-7.861, 11.792, 5.513], [-3.93, 3.931, 5.513], [-3.93, 7.862, 5.513], [0.0, 0.0, 5.513], [0.0, 3.931, 5.513], [-7.864, 9.831, 6.943], [-7.9, 13.765, 6.961], [-3.885, 5.899, 6.955], [-3.889, 9.818, 6.936], [-0.048, 1.957, 6.974], [-0.004, 5.896, 6.972], [-5.864, 9.804, 8.326], [-9.848, 9.854, 8.354], [-5.841, 5.897, 8.362], [-9.882, 13.741, 8.391], [-1.94, 5.931, 8.431], [1.924, 5.882, 8.444], [-5.843, 11.786, 9.603], [-5.834, 7.845, 9.695], [-1.996, 3.953, 9.785], [-9.856, 11.798, 9.772], [-1.896, 7.922, 9.788], [1.846, 3.871, 9.803], [-7.759, 11.68, 10.942], [-7.829, 7.842, 10.96], [3.845, 3.89, 11.057], [-3.893, 7.968, 11.056], [-3.892, 4.062, 11.204], [-0.116, 3.906, 11.212], [-7.787, 9.754, 12.43], [-4.129, 9.933, 12.493], [-7.521, 13.615, 12.484], [-0.541, 1.811, 12.649], [-0.053, 5.968, 12.682], [-3.649, 6.172, 12.706], [-9.25, 12.471, 13.694], [-6.036, 9.399, 14.472], [-9.445, 10.049, 14.468], [-1.69, 6.287, 14.558], [-0.368, 3.812, 14.522], [1.613, 5.71, 14.553], [-3.622, 4.248, 14.562], [-2.828, 8.851, 14.552], [2.89, 3.204, 14.542], [-4.096, 11.428, 14.693], [-7.189, 11.919, 14.642], [0.673, 1.323, 14.709], [-4.771, 6.865, 14.798], [-7.188, 14.518, 16.71], [-9.084, 12.505, 16.625], [-1.968, 4.007, 16.829], [1.311, 3.432, 16.806], [-1.28, 8.494, 16.872], [-7.784, 9.837, 16.791], [-4.51, 9.17, 16.858], [-6.514, 7.223, 16.848], [-5.795, 11.786, 16.808], [-3.273, 6.565, 16.907], [-0.008, 5.969, 16.902], [-0.663, 1.453, 16.917], [1.036, 1.058, 19.029], [-7.51, 12.2, 19.011], [1.648, 5.655, 19.143], [-4.872, 6.894, 19.156], [-1.609, 6.252, 19.178], [-4.21, 11.5, 19.104], [2.985, 3.004, 19.026], [-9.455, 10.244, 18.994], [-0.295, 3.683, 19.154], [-2.917, 8.864, 19.144], [-3.584, 4.298, 19.186], [-6.19, 9.535, 19.083], [-7.16, 14.497, 21.269], [-7.827, 9.907, 21.293], [1.356, 3.324, 21.336], [-1.322, 8.552, 21.433], [-1.934, 3.97, 21.416], [-4.548, 9.209, 21.375], [-9.134, 12.538, 21.283], [-5.859, 11.886, 21.274], [-0.613, 1.352, 21.361], [-3.254, 6.607, 21.45], [0.027, 5.933, 21.436], [-6.53, 7.22, 21.373]]}, "structure_relaxed_in_r2scan": {"lattice_angstrom": [[3.93, 3.931, 0.0], [-11.791, 11.792, 0.0], [-0.427, -2.818, 40.148]], "species": ["Hf", "Hf", "Ru", "Hf", "Ru", "Ru", "Hf", "Hf", "Ru", "Ru", "Hf", "Ru", "As", "Ru", "Hf", "Ru", "Hf", "Ru", "Ru", "Hf", "Hf", "Hf", "Hf", "P", "P", "P", "P", "P", "P", "Ga", "Ga", "Ga", "Ga", "Ga", "Ga", "As", "As", "As", "As", "As", "As", "Ga", "Ga", "Ga", "Ga", "Ga", "Ga", "P", "P", "P", "P", "P", "P", "Ga", "Ga", "Ga", "Ga", "Ga", "Ga", "As", "As", "As", "As", "As", "As", "Ga", "Ga", "Ga", "Ga", "Ga", "Ga", "P", "P", "P", "P", "P", "P", "Ga", "Ga", "Ga", "Ga", "Ga", "Ga", "As", "As", "As", "As", "As", "As", "Ga", "Ga", "Ga", "Ga", "Ga", "Ga", "P", "P", "P", "P", "P", "P", "Ga", "Ga", "Ga", "Ga", "Ga", "Ga", "As", "As", "As", "As", "As", "As", "Ga", "Ga", "Ga", "Ga", "Ga", "Ga", "P", "P", "P", "P", "P", "P", "Ga", "Ga", "Ga", "Ga", "Ga", "Ga", "As", "As", "As", "As", "As", "As", "P", "Hf", "Hf", "Ru", "Hf", "Ru", "Hf", "Hf", "Hf", "Ru", "Ru", "Ru", "Ru", "Ru", "Hf", "Ru", "Ru", "Ru", "Ru", "Ru", "Hf", "Hf", "Hf", "Hf", "Hf", "Ru", "Ru", "Ru", "Ru", "Ru", "Ru", "Hf", "Hf", "Hf", "Hf", "Hf", "Hf", "Ru", "Ru", "Ru", "Ru", "Ru", "Ru", "Hf", "Hf", "Hf", "Hf", "Hf", "Hf"], "cartesian_positions_angstrom": [[-5.778, 12.373, -16.68], [-9.059, 13.06, -16.68], [-10.93, 11.08, -16.652], [-3.158, 7.11, -16.443], [-7.789, 10.398, -16.627], [1.521, 3.843, -16.549], [0.179, 6.429, -16.431], [-0.473, 1.859, -16.511], [-4.448, 9.748, -16.504], [-1.806, 4.436, -16.472], [-6.53, 7.851, -16.347], [-5.108, 5.134, -16.431], [-7.641, 12.126, -14.594], [-1.561, 6.64, -14.342], [-8.298, 15.198, -14.388], [1.425, 1.628, -14.382], [-0.076, 4.086, -14.291], [-4.704, 7.523, -14.2], [1.907, 5.957, -14.257], [-2.694, 9.425, -14.143], [-5.766, 10.229, -14.175], [-3.492, 4.839, -14.16], [-9.164, 9.749, -14.019], [-7.053, 8.014, -13.377], [-10.101, 11.749, -12.64], [1.876, 4.063, -12.53], [-1.545, 7.97, -12.415], [-1.886, 3.672, -12.454], [-5.99, 11.923, -12.228], [-3.896, 7.77, -11.763], [-8.058, 11.801, -11.148], [3.832, 3.893, -11.107], [0.006, 3.918, -11.067], [-3.99, 11.778, -11.076], [-3.704, 3.962, -10.953], [-3.894, 9.668, -9.891], [-3.865, 6.062, -9.811], [-7.85, 9.843, -9.7], [-7.946, 13.737, -9.673], [-0.0, 1.936, -9.684], [0.011, 5.878, -9.648], [-5.886, 5.895, -8.396], [-5.814, 9.827, -8.346], [-5.898, 13.724, -8.294], [-1.991, 5.959, -8.268], [-1.959, 1.961, -8.241], [1.937, 1.954, -8.218], [-5.889, 11.77, -6.955], [-9.836, 11.763, -6.936], [-1.948, 7.909, -6.947], [-5.896, 7.852, -6.99], [1.963, 3.93, -6.916], [-1.97, 3.955, -6.949], [-7.861, 7.862, -5.61], [-7.861, 11.792, -5.61], [-3.93, 3.931, -5.61], [-3.93, 7.862, -5.61], [0.0, 0.0, -5.61], [0.0, 3.931, -5.61], [-7.861, 9.827, -4.171], [-7.861, 13.758, -4.171], [-3.93, 5.896, -4.171], [-3.93, 9.827, -4.171], [0.0, 1.965, -4.171], [0.0, 5.896, -4.171], [-5.896, 13.758, -2.731], [-9.826, 13.758, -2.731], [-1.965, 9.827, -2.731], [-5.896, 9.827, -2.731], [1.965, 5.896, -2.731], [-1.965, 5.896, -2.731], [-5.896, 11.792, -1.39], [-9.826, 11.792, -1.39], [-1.965, 7.862, -1.39], [-5.896, 7.862, -1.39], [1.965, 3.931, -1.39], [-1.965, 3.931, -1.39], [-7.861, 7.862, -0.048], [-7.861, 11.792, -0.048], [-3.93, 3.931, -0.048], [-3.93, 7.862, -0.048], [0.0, 0.0, -0.048], [0.0, 3.931, -0.048], [-7.861, 9.827, 1.39], [-7.861, 13.758, 1.39], [-3.93, 5.896, 1.39], [-3.93, 9.827, 1.39], [0.0, 1.965, 1.39], [0.0, 5.896, 1.39], [-5.896, 13.758, 2.83], [-9.826, 13.758, 2.83], [-1.965, 9.827, 2.83], [-5.896, 9.827, 2.83], [1.965, 5.896, 2.83], [-1.965, 5.896, 2.83], [-5.896, 11.792, 4.172], [-9.826, 11.792, 4.172], [-1.965, 7.862, 4.172], [-5.896, 7.862, 4.172], [1.965, 3.931, 4.172], [-1.965, 3.931, 4.172], [-7.861, 7.862, 5.513], [-7.861, 11.792, 5.513], [-3.93, 3.931, 5.513], [-3.93, 7.862, 5.513], [0.0, 0.0, 5.513], [0.0, 3.931, 5.513], [-7.858, 9.83, 6.938], [-7.903, 13.764, 6.953], [-3.879, 5.902, 6.952], [-3.887, 9.82, 6.937], [-0.056, 1.958, 6.966], [-0.004, 5.898, 6.97], [-5.864, 9.802, 8.337], [-9.846, 9.845, 8.345], [-5.836, 5.905, 8.365], [-9.889, 13.74, 8.382], [-1.938, 5.939, 8.441], [1.923, 5.885, 8.452], [-5.84, 11.788, 9.602], [-5.825, 7.847, 9.699], [-1.986, 3.958, 9.779], [-9.854, 11.79, 9.745], [-1.884, 7.936, 9.79], [1.848, 3.867, 9.792], [-7.768, 11.675, 10.938], [-7.82, 7.839, 10.972], [3.849, 3.863, 11.038], [-3.874, 7.987, 11.062], [-3.873, 4.102, 11.212], [-0.113, 3.882, 11.217], [-7.845, 9.758, 12.405], [-4.223, 9.935, 12.49], [-7.535, 13.576, 12.513], [-0.583, 1.761, 12.636], [-0.053, 5.985, 12.658], [-3.632, 6.209, 12.729], [-9.275, 12.438, 13.722], [-6.043, 9.389, 14.478], [-9.417, 9.998, 14.512], [-1.653, 6.279, 14.543], [-0.374, 3.814, 14.526], [1.604, 5.717, 14.525], [-3.606, 4.258, 14.587], [-2.831, 8.854, 14.554], [2.908, 3.205, 14.537], [-4.094, 11.434, 14.682], [-7.219, 11.926, 14.665], [0.643, 1.375, 14.695], [-4.764, 6.881, 14.794], [-7.192, 14.51, 16.739], [-9.116, 12.525, 16.666], [-1.966, 4.002, 16.845], [1.303, 3.421, 16.82], [-1.268, 8.499, 16.879], [-7.768, 9.808, 16.8], [-4.5, 9.158, 16.869], [-6.505, 7.207, 16.86], [-5.808, 11.766, 16.827], [-3.258, 6.561, 16.915], [-0.003, 5.96, 16.929], [-0.674, 1.45, 16.926], [1.022, 1.061, 19.049], [-7.507, 12.194, 19.008], [1.65, 5.644, 19.155], [-4.868, 6.886, 19.157], [-1.604, 6.246, 19.178], [-4.204, 11.489, 19.1], [2.981, 3.012, 19.035], [-9.449, 10.233, 18.986], [-0.299, 3.674, 19.166], [-2.908, 8.851, 19.145], [-3.575, 4.296, 19.193], [-6.178, 9.516, 19.083], [-7.162, 14.496, 21.265], [-7.817, 9.899, 21.256], [1.364, 3.32, 21.359], [-1.306, 8.542, 21.437], [-1.932, 3.959, 21.428], [-4.548, 9.195, 21.353], [-9.123, 12.532, 21.276], [-5.852, 11.868, 21.252], [-0.605, 1.349, 21.387], [-3.246, 6.601, 21.463], [0.038, 5.924, 21.45], [-6.532, 7.208, 21.379]]}}, {"contact_face": "(110)", "contact_strains_percent": [5.4, -0.7], "area_angstrom2": 92.7, "formula": "As30Ga54Hf38P29Ru34", "electron_barrier_eV": 0.87, "hole_barrier_eV": 0.94, "interface_energy_J_per_m2": 1.31, "rough_electron_barriers_at_the_semiconductors_upper_and_lower_faces_from_the_field_in_its_middle_eV": [0.78, 0.95], "k_mesh": [4, 2, 1], "largest_force_eV_per_angstrom": 0.037, "relaxation_settled": true, "thickest_mixed_layer_angstrom": 2.7, "contact_atoms": 72, "contact_atoms_over_3.6_angstrom_from_the_semiconductors": 42, "structure_from_the_learned_potential": {"lattice_angstrom": [[0.0, 7.861, 0.0], [-11.791, 0.0, 0.0], [2.706, -0.529, 39.675]], "species": ["Hf", "Hf", "Hf", "Hf", "Hf", "Hf", "Ru", "Ru", "Ru", "Ru", "Ru", "Ru", "Ru", "Ru", "Ru", "Hf", "Ru", "Ru", "Ru", "Hf", "Hf", "Hf", "Hf", "Hf", "P", "P", "P", "P", "P", "Ga", "Ga", "Ga", "Hf", "Ga", "Ga", "Ga", "As", "As", "As", "As", "As", "As", "Ga", "Ga", "Ga", "Ga", "Ga", "Ga", "P", "P", "P", "P", "P", "P", "Ga", "Ga", "Ga", "Ga", "Ga", "Ga", "As", "As", "As", "As", "As", "As", "Ga", "Ga", "Ga", "Ga", "Ga", "Ga", "P", "P", "P", "P", "P", "P", "Ga", "Ga", "Ga", "Ga", "Ga", "Ga", "As", "As", "As", "As", "As", "As", "Ga", "Ga", "Ga", "Ga", "Ga", "Ga", "P", "P", "P", "P", "P", "P", "Ga", "Ga", "Ga", "Ga", "Ga", "Ga", "As", "As", "As", "As", "As", "As", "Ga", "Ga", "Ga", "Ga", "Ga", "Ga", "P", "P", "P", "P", "P", "P", "Ga", "Ga", "Ga", "Ga", "Ga", "Hf", "Hf", "Ga", "As", "As", "As", "As", "Hf", "Hf", "Hf", "Hf", "Hf", "As", "Ru", "Ru", "Ru", "Ru", "As", "Ru", "Ru", "Ru", "Ru", "Ru", "Ru", "Hf", "Hf", "Hf", "Hf", "Hf", "Hf", "Ru", "Ru", "Ru", "Ru", "Ru", "Ru", "Hf", "Hf", "Hf", "Hf", "Hf", "Hf", "Ru", "Ru", "Ru", "Ru", "Ru", "Ru", "Hf", "Hf", "Hf", "Hf", "Hf", "Hf"], "cartesian_positions_angstrom": [[-0.102, 6.736, -16.403], [-3.989, 1.433, -16.381], [-2.032, 4.074, -16.399], [-7.91, 4.065, -16.361], [-9.926, 1.476, -16.349], [-5.928, 6.677, -16.338], [-8.917, 6.71, -16.371], [-1.04, 1.468, -16.383], [-2.995, 6.683, -16.378], [-6.934, 1.442, -16.35], [-10.913, 4.092, -16.361], [-4.967, 4.054, -16.346], [-2.924, 2.82, -14.272], [-6.907, 5.376, -14.232], [-8.94, 2.708, -14.206], [-9.92, 5.439, -14.177], [-1.099, 5.417, -14.192], [-4.856, 0.075, -14.187], [-10.956, 0.214, -14.134], [-2.081, 0.191, -14.097], [-7.956, 0.167, -14.077], [-5.982, 2.664, -14.06], [-3.991, 5.36, -14.011], [-0.055, 2.792, -14.008], [-1.966, 3.994, -12.48], [-9.701, 7.092, -12.271], [-9.779, 3.827, -12.257], [-6.139, 0.742, -12.254], [-5.966, 4.396, -12.19], [-0.461, 6.941, -12.105], [-7.206, 6.505, -11.889], [-3.8, 0.113, -11.677], [-9.862, 1.508, -11.441], [-3.874, 4.103, -10.988], [-0.13, 3.711, -10.933], [-7.811, 3.729, -10.763], [-3.888, 1.94, -9.888], [-0.074, 5.877, -9.844], [-3.911, 6.174, -9.785], [-0.03, 1.6, -9.689], [-7.861, 1.562, -9.69], [-7.844, 5.849, -9.624], [-1.991, 5.941, -8.334], [-9.906, 5.956, -8.345], [-5.806, 1.918, -8.328], [-2.039, 1.954, -8.286], [-5.823, 5.904, -8.288], [-9.83, 1.981, -8.237], [-9.842, 7.865, -6.935], [-9.84, 3.979, -6.983], [-5.882, 7.855, -6.943], [-5.878, 3.905, -6.99], [-1.965, 7.865, -6.942], [-1.966, 3.952, -6.992], [-7.861, 7.862, -5.61], [-7.861, 3.931, -5.61], [-3.93, 7.862, -5.61], [-3.93, 3.931, -5.61], [0.0, 0.0, -5.61], [0.0, 3.931, -5.61], [-7.861, 1.965, -4.171], [-7.861, 5.896, -4.171], [-3.93, 1.965, -4.171], [-3.93, 5.896, -4.171], [-11.791, 1.965, -4.171], [-11.791, 5.896, -4.171], [-9.826, 1.965, -2.731], [-9.826, 5.896, -2.731], [-5.896, 1.965, -2.731], [-5.896, 5.896, -2.731], [-1.965, 1.965, -2.731], [-1.965, 5.896, -2.731], [-9.826, 7.862, -1.39], [-9.826, 3.931, -1.39], [-5.896, 7.862, -1.39], [-5.896, 3.931, -1.39], [-1.965, 7.862, -1.39], [-1.965, 3.931, -1.39], [-7.861, 7.862, -0.048], [-7.861, 3.931, -0.048], [-3.93, 7.862, -0.048], [-3.93, 3.931, -0.048], [0.0, 0.0, -0.048], [0.0, 3.931, -0.048], [-7.861, 1.965, 1.39], [-7.861, 5.896, 1.39], [-3.93, 1.965, 1.39], [-3.93, 5.896, 1.39], [-11.791, 1.965, 1.39], [-11.791, 5.896, 1.39], [-9.826, 1.965, 2.83], [-9.826, 5.896, 2.83], [-5.896, 1.965, 2.83], [-5.896, 5.896, 2.83], [-1.965, 1.965, 2.83], [-1.965, 5.896, 2.83], [-9.826, 7.862, 4.172], [-9.826, 3.931, 4.172], [-5.896, 7.862, 4.172], [-5.896, 3.931, 4.172], [-1.965, 7.862, 4.172], [-1.965, 3.931, 4.172], [-7.861, 7.862, 5.513], [-7.861, 3.931, 5.513], [-3.93, 7.862, 5.513], [-3.93, 3.931, 5.513], [0.0, 0.0, 5.513], [0.0, 3.931, 5.513], [-7.832, 1.965, 6.955], [-7.853, 5.9, 6.896], [-3.883, 1.957, 6.956], [-3.916, 5.905, 6.96], [-11.831, 1.956, 7.008], [-11.861, 5.893, 6.998], [-9.816, 5.895, 8.275], [-5.905, 6.026, 8.324], [-9.818, 2.001, 8.349], [-5.83, 1.976, 8.372], [-2.035, 5.844, 8.504], [-2.002, 1.832, 8.5], [-5.78, 4.034, 9.543], [-9.806, 7.839, 9.599], [-9.812, 3.997, 9.683], [-5.809, 0.065, 9.78], [-2.0, 3.807, 9.976], [-2.173, 7.705, 10.074], [-7.736, 4.273, 10.784], [-11.72, 7.535, 10.904], [-7.88, 0.274, 10.919], [-11.68, 3.958, 11.161], [-4.131, 4.272, 11.3], [-2.311, 1.872, 11.842], [-4.545, 7.003, 12.018], [-5.022, 1.875, 12.138], [-7.236, 6.205, 12.279], [-7.54, 2.399, 12.242], [-11.349, 1.619, 12.331], [-11.513, 5.899, 12.754], [-1.135, 0.149, 14.157], [-4.827, 3.758, 14.261], [-9.139, 6.203, 14.217], [-10.956, 3.545, 14.216], [-7.001, 0.906, 14.304], [-2.049, 2.816, 14.317], [-4.105, 0.88, 14.372], [-5.997, 6.216, 14.44], [-8.222, 3.561, 14.416], [-10.053, 0.91, 14.432], [-3.383, 6.255, 14.506], [-0.354, 2.191, 16.408], [-6.101, 2.26, 16.494], [-8.111, 7.459, 16.531], [-10.155, 4.841, 16.496], [-2.296, 7.446, 16.578], [-4.259, 4.914, 16.618], [-1.363, 4.876, 16.354], [-9.104, 2.236, 16.49], [-7.149, 4.844, 16.506], [-11.071, 7.457, 16.512], [-5.18, 7.503, 16.63], [-3.273, 2.218, 16.623], [-10.148, 0.908, 18.756], [-4.227, 0.942, 18.851], [-0.33, 6.14, 18.739], [-8.147, 3.538, 18.793], [-6.206, 6.174, 18.839], [-2.252, 3.569, 18.736], [-9.141, 6.146, 18.77], [-3.221, 6.164, 18.825], [-11.144, 3.548, 18.71], [-7.185, 0.931, 18.812], [-5.23, 3.559, 18.835], [-1.27, 0.921, 18.775], [-8.185, 7.482, 21.024], [-2.254, 7.477, 21.036], [-10.143, 4.862, 20.993], [-6.211, 2.232, 21.057], [-4.222, 4.848, 21.048], [-0.302, 2.239, 21.005], [-7.198, 4.859, 21.051], [-1.273, 4.85, 21.034], [-9.164, 2.247, 21.022], [-5.221, 7.477, 21.069], [-3.238, 2.236, 21.055], [-11.118, 7.476, 21.015]]}, "structure_relaxed_in_r2scan": {"lattice_angstrom": [[0.0, 7.861, 0.0], [-11.791, 0.0, 0.0], [2.698, -0.516, 39.674]], "species": ["Hf", "Hf", "Hf", "Hf", "Hf", "Hf", "Ru", "Ru", "Ru", "Ru", "Ru", "Ru", "Ru", "Ru", "Ru", "Hf", "Ru", "Ru", "Ru", "Hf", "Hf", "Hf", "Hf", "Hf", "P", "P", "P", "P", "P", "Ga", "Ga", "Ga", "Hf", "Ga", "Ga", "Ga", "As", "As", "As", "As", "As", "As", "Ga", "Ga", "Ga", "Ga", "Ga", "Ga", "P", "P", "P", "P", "P", "P", "Ga", "Ga", "Ga", "Ga", "Ga", "Ga", "As", "As", "As", "As", "As", "As", "Ga", "Ga", "Ga", "Ga", "Ga", "Ga", "P", "P", "P", "P", "P", "P", "Ga", "Ga", "Ga", "Ga", "Ga", "Ga", "As", "As", "As", "As", "As", "As", "Ga", "Ga", "Ga", "Ga", "Ga", "Ga", "P", "P", "P", "P", "P", "P", "Ga", "Ga", "Ga", "Ga", "Ga", "Ga", "As", "As", "As", "As", "As", "As", "Ga", "Ga", "Ga", "Ga", "Ga", "Ga", "P", "P", "P", "P", "P", "P", "Ga", "Ga", "Ga", "Ga", "Ga", "Hf", "Hf", "Ga", "As", "As", "As", "As", "Hf", "Hf", "Hf", "Hf", "Hf", "As", "Ru", "Ru", "Ru", "Ru", "As", "Ru", "Ru", "Ru", "Ru", "Ru", "Ru", "Hf", "Hf", "Hf", "Hf", "Hf", "Hf", "Ru", "Ru", "Ru", "Ru", "Ru", "Ru", "Hf", "Hf", "Hf", "Hf", "Hf", "Hf", "Ru", "Ru", "Ru", "Ru", "Ru", "Ru", "Hf", "Hf", "Hf", "Hf", "Hf", "Hf"], "cartesian_positions_angstrom": [[-0.084, 6.733, -16.404], [-4.004, 1.433, -16.396], [-2.024, 4.081, -16.42], [-7.906, 4.064, -16.351], [-9.922, 1.472, -16.348], [-5.939, 6.68, -16.356], [-8.906, 6.703, -16.391], [-1.043, 1.469, -16.405], [-2.994, 6.686, -16.402], [-6.94, 1.447, -16.379], [-10.906, 4.097, -16.389], [-4.961, 4.055, -16.38], [-2.935, 2.824, -14.318], [-6.896, 5.398, -14.263], [-8.907, 2.694, -14.24], [-9.93, 5.42, -14.179], [-1.101, 5.402, -14.203], [-4.824, 0.039, -14.22], [-10.998, 0.239, -14.153], [-2.085, 0.192, -14.11], [-7.961, 0.181, -14.099], [-5.954, 2.669, -14.065], [-3.974, 5.33, -14.038], [-0.066, 2.796, -14.037], [-1.977, 3.959, -12.5], [-9.739, 7.116, -12.297], [-9.756, 3.818, -12.256], [-6.072, 0.729, -12.275], [-5.958, 4.402, -12.189], [-0.537, 6.988, -12.096], [-7.19, 6.528, -11.924], [-3.695, 0.042, -11.679], [-9.843, 1.512, -11.438], [-3.863, 4.082, -10.992], [-0.115, 3.726, -10.941], [-7.804, 3.748, -10.729], [-3.882, 1.906, -9.892], [-0.095, 5.889, -9.848], [-3.913, 6.142, -9.759], [-0.014, 1.617, -9.685], [-7.86, 1.585, -9.662], [-7.852, 5.892, -9.64], [-1.992, 5.926, -8.311], [-9.912, 5.969, -8.363], [-5.792, 1.914, -8.324], [-2.034, 1.959, -8.287], [-5.839, 5.899, -8.281], [-9.831, 1.997, -8.222], [-9.841, 7.869, -6.93], [-9.841, 3.997, -6.972], [-5.885, 7.852, -6.932], [-5.881, 3.902, -6.978], [-1.961, 7.866, -6.934], [-1.967, 3.944, -6.97], [-7.861, 7.862, -5.61], [-7.861, 3.931, -5.61], [-3.93, 7.862, -5.61], [-3.93, 3.931, -5.61], [0.0, 0.0, -5.61], [0.0, 3.931, -5.61], [-7.861, 1.965, -4.171], [-7.861, 5.896, -4.171], [-3.93, 1.965, -4.171], [-3.93, 5.896, -4.171], [-11.791, 1.965, -4.171], [-11.791, 5.896, -4.171], [-9.826, 1.965, -2.731], [-9.826, 5.896, -2.731], [-5.896, 1.965, -2.731], [-5.896, 5.896, -2.731], [-1.965, 1.965, -2.731], [-1.965, 5.896, -2.731], [-9.826, 7.862, -1.39], [-9.826, 3.931, -1.39], [-5.896, 7.862, -1.39], [-5.896, 3.931, -1.39], [-1.965, 7.862, -1.39], [-1.965, 3.931, -1.39], [-7.861, 7.862, -0.048], [-7.861, 3.931, -0.048], [-3.93, 7.862, -0.048], [-3.93, 3.931, -0.048], [0.0, 0.0, -0.048], [0.0, 3.931, -0.048], [-7.861, 1.965, 1.39], [-7.861, 5.896, 1.39], [-3.93, 1.965, 1.39], [-3.93, 5.896, 1.39], [-11.791, 1.965, 1.39], [-11.791, 5.896, 1.39], [-9.826, 1.965, 2.83], [-9.826, 5.896, 2.83], [-5.896, 1.965, 2.83], [-5.896, 5.896, 2.83], [-1.965, 1.965, 2.83], [-1.965, 5.896, 2.83], [-9.826, 7.862, 4.172], [-9.826, 3.931, 4.172], [-5.896, 7.862, 4.172], [-5.896, 3.931, 4.172], [-1.965, 7.862, 4.172], [-1.965, 3.931, 4.172], [-7.861, 7.862, 5.513], [-7.861, 3.931, 5.513], [-3.93, 7.862, 5.513], [-3.93, 3.931, 5.513], [0.0, 0.0, 5.513], [0.0, 3.931, 5.513], [-7.817, 1.965, 6.952], [-7.844, 5.892, 6.888], [-3.885, 1.959, 6.948], [-3.903, 5.906, 6.955], [-11.822, 1.96, 6.991], [-11.853, 5.895, 6.987], [-9.808, 5.885, 8.278], [-5.899, 6.017, 8.325], [-9.811, 1.997, 8.347], [-5.822, 1.981, 8.391], [-2.016, 5.827, 8.517], [-1.988, 1.833, 8.493], [-5.78, 4.036, 9.553], [-9.769, 7.839, 9.587], [-9.823, 3.984, 9.691], [-5.804, 0.05, 9.752], [-2.021, 3.793, 9.966], [-2.11, 7.742, 10.02], [-7.744, 4.285, 10.782], [-11.675, 7.535, 10.899], [-7.846, 0.296, 10.925], [-11.687, 3.926, 11.179], [-4.12, 4.306, 11.312], [-2.258, 1.836, 11.833], [-4.641, 7.006, 12.081], [-4.969, 1.902, 12.165], [-7.342, 6.214, 12.307], [-7.478, 2.434, 12.26], [-11.312, 1.589, 12.356], [-11.599, 5.872, 12.767], [-1.181, 0.137, 14.207], [-4.836, 3.756, 14.268], [-9.233, 6.211, 14.245], [-10.933, 3.535, 14.247], [-7.084, 0.897, 14.34], [-2.092, 2.784, 14.319], [-4.049, 0.901, 14.378], [-6.033, 6.179, 14.44], [-8.305, 3.556, 14.452], [-10.022, 0.879, 14.489], [-3.431, 6.273, 14.576], [-0.377, 2.227, 16.472], [-6.114, 2.244, 16.524], [-8.131, 7.479, 16.569], [-10.159, 4.859, 16.535], [-2.289, 7.434, 16.625], [-4.267, 4.906, 16.634], [-1.351, 4.897, 16.44], [-9.118, 2.244, 16.544], [-7.172, 4.852, 16.503], [-11.07, 7.476, 16.557], [-5.199, 7.514, 16.623], [-3.286, 2.234, 16.662], [-10.145, 0.938, 18.794], [-4.242, 0.952, 18.857], [-0.338, 6.156, 18.761], [-8.155, 3.564, 18.806], [-6.21, 6.19, 18.84], [-2.27, 3.578, 18.78], [-9.14, 6.167, 18.781], [-3.252, 6.178, 18.851], [-11.146, 3.562, 18.741], [-7.187, 0.945, 18.807], [-5.25, 3.567, 18.842], [-1.273, 0.94, 18.8], [-8.185, 7.496, 21.028], [-2.264, 7.492, 21.033], [-10.143, 4.876, 20.999], [-6.216, 2.25, 21.052], [-4.242, 4.868, 21.048], [-0.307, 2.255, 21.006], [-7.197, 4.873, 21.064], [-1.283, 4.869, 21.052], [-9.163, 2.256, 21.039], [-5.234, 7.498, 21.076], [-3.249, 2.259, 21.063], [-11.12, 7.488, 21.041]]}}], "notes_on_the_results": {"notes": ["in cells 1, 2 and 3 the two interfaces together are rich in the semiconductor's anions, as the search could choose among a face's endings and add atoms; a real contact with fewer to draw on could have another barrier", "in 1 of its 3 cells the two crystals have mixed, so the interface isn't abrupt: the barrier there is that of the mixed layer found, and not of the contact's own crystal and face, and the interface energy includes the heat of that reaction, as far as this thin cell and short search let it go", "the search could add or remove atoms at the chemical potentials given, as if from a reservoir, and the interface energy includes what that gained; had the two crystals been their only source, with pure elements left over or the alloy's proportions shifted, the same cells would give 1.58 J/m², or less if those elements reacted in turn", "along (001) this ordered alloy is a stack of pure planes, and the search tried only three of each face's four endings, so which parent compound's layer meets the contact, and a surplus of up to a plane, may come from that limit or from only a slight preference"]}, "run_times": ["structure search with the learned potential PET-MAD, 4 runs (159 to 186 atoms): 684 to 758 s each on 16 vCPUs (AMD EPYC).", "r²SCAN relaxation in our DFT code, 3 runs (184 to 186 atoms): 509 to 1,309 s each on 16 vCPUs (AMD EPYC, Intel Xeon).", "r²SCAN single point in our DFT code (184 atoms): 570 s on 60 vCPUs (AMD EPYC).", "r²SCAN single point in our DFT code, 2 runs (185 to 186 atoms): 217 to 342 s each on 60 vCPUs (AMD EPYC, Intel Xeon)."]}